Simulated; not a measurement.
{"material": "an amorphous solid of 15.0% As, 10.0% Si, 75.0% Te by atoms", "nominal_atomic_percent": {"As": 15.0, "Si": 10.0, "Te": 75.0}, "how_its_cells_were_made": "A learned potential (a NEP) cooled 6 melts of about 100 atoms (starting temperature 1200 K) at 0.7 K/ps, under 0.3 GPa, and another, PET-MAD, annealed them. VASP, in r²SCAN+rVV10 without spin, then relaxed each glass's atoms and volume at 0 K. The melts were cooled under a load, which was chosen to bring six trial glasses near their measured densities. So fast a quench leaves more disorder than a real glass has, and the composition may really crystallise or unmix.", "cell": "Number 1 of 6. One cell's values scatter about the glass's.", "atoms_in_the_cell": {"As": 14, "Si": 10, "Te": 73}, "structure": {"method": "A learned potential's quench, last relaxed in r²SCAN+rVV10 by our DFT code.", "cubic_cell_side_angstrom": 15.037, "positions_angstrom": {"As": [[12.93, 5.84, 9.15], [12.79, 14.49, 3.52], [6.09, 2.65, 7.9], [12.73, 1.2, 0.04], [8.41, 7.72, 5.84], [6.41, 2.36, 0.09], [2.73, 2.55, 2.23], [4.3, 1.08, 3.34], [0.47, 8.27, 7.76], [3.99, 5.34, 9.0], [3.54, 1.59, 10.49], [7.19, 14.21, 1.99], [7.87, 5.39, 2.42], [13.8, 6.84, 0.42]], "Si": [[7.6, 12.06, 12.39], [4.86, 11.85, 4.44], [6.2, 4.59, 0.88], [10.28, 12.29, 2.28], [12.59, 14.47, 7.45], [1.66, 9.81, 0.1], [9.61, 4.59, 0.98], [13.05, 3.55, 0.13], [6.44, 1.44, 2.31], [10.02, 11.46, 0.12]], "Te": [[0.16, 10.57, 5.44], [6.81, 13.51, 4.5], [9.99, 6.27, 14.18], [5.75, 3.89, 10.36], [9.92, 4.0, 9.3], [5.28, 11.56, 6.9], [0.71, 12.14, 0.21], [13.27, 10.94, 13.15], [3.58, 7.19, 10.72], [2.57, 12.82, 4.06], [3.77, 7.2, 0.17], [12.52, 10.78, 6.21], [1.53, 14.89, 9.8], [13.38, 13.24, 9.58], [1.28, 12.08, 7.45], [8.88, 9.81, 7.33], [1.18, 4.27, 12.24], [1.65, 13.43, 12.21], [11.81, 4.29, 2.22], [13.92, 0.95, 12.74], [3.81, 9.73, 13.84], [4.38, 8.96, 7.12], [1.98, 8.73, 2.43], [8.31, 1.42, 7.17], [3.55, 3.48, 13.36], [5.91, 7.78, 4.79], [11.76, 0.34, 11.02], [8.95, 14.39, 8.93], [12.53, 1.82, 8.28], [4.31, 13.76, 12.78], [9.16, 6.56, 10.0], [0.5, 4.58, 5.88], [4.03, 4.89, 2.19], [12.52, 2.61, 5.53], [7.57, 9.59, 9.75], [0.26, 6.77, 9.9], [4.59, 0.54, 8.36], [12.57, 6.82, 6.74], [6.04, 6.11, 13.85], [5.54, 11.82, 10.99], [7.53, 11.06, 14.73], [5.17, 9.91, 2.86], [12.14, 4.55, 13.03], [2.29, 2.5, 6.46], [0.14, 8.3, 13.73], [11.12, 12.9, 13.39], [14.54, 0.54, 1.86], [3.16, 13.06, 1.36], [11.68, 7.59, 10.65], [2.82, 1.33, 14.91], [8.83, 10.82, 3.73], [9.72, 2.77, 11.79], [7.92, 7.72, 0.76], [2.27, 9.79, 9.06], [7.04, 5.9, 7.0], [14.34, 7.96, 2.69], [14.4, 14.6, 5.62], [2.09, 6.9, 6.1], [9.05, 2.3, 0.09], [1.89, 3.57, 9.57], [4.79, 2.9, 5.18], [10.41, 13.52, 6.63], [12.63, 10.43, 8.92], [9.59, 11.17, 11.14], [10.05, 8.55, 2.55], [11.68, 9.57, 0.15], [7.8, 2.86, 3.85], [7.39, 1.08, 11.21], [0.28, 4.62, 0.48], [9.73, 14.73, 2.54], [12.75, 12.0, 2.68], [7.77, 14.39, 13.36], [10.86, 4.79, 5.95]]}}, "density": {"method": "The volume that VASP's r²SCAN+rVV10 gave after the learned potential's quench.", "known_error": "It was about 4% under the measured density in 32 chalcogenide glasses and films.", "g_per_cm3": 5.2}, "thermal_conductivity": {"method": "Calculated by the harmonic theory of Allen and Feldman, in r²SCAN+rVV10 without spin, by our plane-wave PAW DFT code. That relaxed the cell's atoms again at its volume, to 0.003 eV/Å, and found its force constants by perturbation theory, at 300 eV and Γ. They were interpolated to 4×4×4 wavevectors, with the long-ranged forces of the Born charges. A mode's diffusivity sums its couplings to the others by the heat flux, and we gave that sum's delta function a Gaussian's standard deviation of 0.3 meV, which is four spacings of the lower half of the modes. The modes have Bose–Einstein statistics, and the structure is frozen at every temperature. Anharmonicity, the long free paths of sound waves, any electrons' heat and a film's interfaces are left out.", "known_error": "It usually reads low, and it failed its check on changes. For about 35 chalcogenide glasses and films at room temperature, it gave a median of about 0.75 of the measured value, and 0.6 to 1.15 for eight in ten. Most bulk selenides read about 0.7, as did Ge₂Sb₂Te₅, the best-measured film, while one laboratory's films and two Te-rich glasses mostly read high. It followed the changes among bulk Ge–Ga–Se glasses, but among like tellurides it did worse than assuming none. Other temperatures are unchecked, and many such glasses soften or crystallise below 600 K.", "at_300_k_w_per_m_k": 0.11, "along_x_y_and_z_at_300_k_w_per_m_k": [0.108, 0.124, 0.0973], "by_temperature_w_per_m_k": {"100 K": 0.104, "150 K": 0.107, "200 K": 0.109, "250 K": 0.109, "300 K": 0.11, "400 K": 0.11, "500 K": 0.11, "600 K": 0.11}}, "dielectric_response": {"method": "Perturbation theory in r²SCAN+rVV10 by our DFT code, on one shifted k-point, with the ions' part from the harmonic modes at Γ. One soft mode can dominate that part in a cell.", "known_error": "These weren't checked against measurements, and defect levels in a quenched cell's gap can inflate them. In 99 chalcogenide cells the electronic constant was a median 6% above that of a method in VASP, and the static one 9%. In this cell, the program warned that the k-points may be too few for this response.", "electronic_dielectric_constant": 16.2, "static_dielectric_constant": 31.1, "mean_born_charges_e": {"As": 0.96, "Si": 1.8, "Te": -0.43}}, "run_times": ["r²SCAN+rVV10 relaxation, perturbation theory with a field and Allen–Feldman sums in our DFT code (97 atoms): 1,205 s on 16 vCPUs (AMD EPYC)."]}